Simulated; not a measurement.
{"formula": "VSi2", "space_group": "P6_422", "property": "relaxed structure and ground state", "method": {"name": "vdW-DF2", "program": "VASP 6.6.1", "in_general": "The crystal is relaxed with density functional theory in VASP, a plane-wave PAW code, using vdW-DF2, a nonlocal van der Waals functional, with spin. DFT starts from a learned potential's guess (PET-MAD or PET-OMat) where that lies near the starting structure, and from the starting structure too where the guess goes far. A few collinear magnetic orders are tried wherever a moment survives, and the relaxation keeps the starting symmetry unless such an order lowers it. All this is at 0 K, for perfectly ordered crystals, without zero-point energy, spin–orbit coupling or a Hubbard U. VASP gives the energies, forces and stresses, and our own optimiser moves the atoms and the cell, with the stress corrected for the finite cutoff."}, "structure": {"cell": {"a": 4.664, "c": 6.442}, "sites": [["V", "3c", 0.5, 0, 0], ["Si", "6i", 0.1621, 0.3242, 0]], "relaxed_in": "vdW-DF2", "starting_structure": "a measured one from the Crystallography Open Database", "before_relaxation": {"space_group": "P6_422", "cell": {"a": 4.573, "c": 6.374}, "sites": [["V", "3c", 0.5, 0, 0], ["Si", "6i", 0.1626, 0.3252, 0]]}}, "values": {"volume_Å3_per_atom": 13.48, "density_g_per_cm3": 4.4, "formation_energy_eV_per_atom": -0.033, "band_gap_eV": 0.0, "magnetic_order": "none"}, "measured": ["Measured at an unlisted temperature: a = 4.573 Å and c = 6.374 Å (Materials Research Society Symposia Proceedings 646 N4.3.1, 2001; COD 1532198). The relaxed volume is 5.1% larger. In the measured cell, the relaxed fractional coordinates put every atom within 0.01 Å of its measured place."], "notes_on_the_results": {"notes": ["Relaxed VSi₂: space group P6_422, 9 atoms in the primitive cell, 13.48 Å³ per atom, 4.40 g/cm³", "Neighbours: V has 10 Si (4 at 2.54, 4 at 2.67 and 2 at 2.73 Å) and 4 V at 3.17 Å. Si has 5 Si (2 at 2.52, 1 at 2.62 and 2 at 2.73 Å) and 5 V (2 at 2.54, 2 at 2.67 and 1 at 2.73 Å).", "Formation energy: −0.033 eV per atom, from bcc V (space group Im-3m) and Si (space group Fd-3m).", "Magnetism: no moments. No lower state came from starting with parallel or opposed spins.", "Band gap (vdW-DF2): none, so it is a metal. The density of states at the Fermi level, averaged over about 0.1 eV, is 0.67 per eV per atom."]}, "run_times": {"this_calculation": ["VASP, vdW-DF2 single point, 10 runs (9 atoms): from 22 s (240 k-points, light settings) to 1.9 min (245 k-points, spin-polarised, light settings) on 16 vCPUs, summing to 9.7 min.", "VASP, vdW-DF2 single point, 4 runs (18 atoms, spin-polarised, light settings): from 1.7 min (120 k-points) to 3.0 min (144 k-points) on 32 vCPUs, summing to 9.1 min.", "The learned potential PET-OMat, finite-difference Hessian to precondition DFT's relaxation (9 atoms): 10 s on 4 vCPUs (AMD EPYC).", "VASP, vdW-DF2 relaxation (9 atoms, 245 k-points, 4 steps): 2.5 min on 16 vCPUs (AMD EPYC).", "VASP, vdW-DF2 single point with band energies (9 atoms, 486 k-points, bands at 100 k-points): 89 s on 16 vCPUs (Intel Xeon).", "Together these used 8.5 vCPU-hours."]}}